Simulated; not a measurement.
{"series": "exchange with a surface group, as the face changes (reaction: Ge₂H₆(g) + H* → GeH₃* + GeH₄(g); crystal: Ge; cover of the other sites: H; at a surface Ge atom)", "what_changes": "the face", "about": "These values are gathered from the members' own records, and the series may have further members that aren't given here. A pair of members is compared in the methods that have both. The methods disagree on it if two put it in opposite orders, each by more than any stated margin, and it's otherwise too close to tell if one is within that margin. Signs are counted likewise. A percentage is null where the mean size is within the margin. Agreement between methods doesn't show that they're right.", "quantities": [{"quantity": "the barrier from the lowest earlier minimum on the surface to the saddle, in eV", "methods_and_checks": ["Plane-wave PAW DFT on slabs in the DFT code, with no zero-point terms. A learned potential proposed the structures, r²SCAN+rVV10 converged them, and any other method is a single point on those. This sort of step hasn't been checked against measurements. Where 17 of our saddles' energies from the gas were set against experiments, mostly for small molecules on silicon and metals, r²SCAN+rVV10 was off by 0.38 eV on average (70% of their mean size), and too low in 16. On the same structures the error was 0.30 eV (55%) in rev-vdW-DF2, 0.28 eV (51%) in RPBE. RPBE has no dispersion term, so can put a state that dispersion binds, as it does a large adsorbed molecule, far too high. The methods' agreement is therefore also counted without it. A value “on a cluster” is a hybrid's on the slab, corrected to the named method on a cluster that is cut from it, and so isn't independent of that hybrid's."], "members": [{"member": "(001)-2×1", "r²SCAN+rVV10": 1.63, "CCSD(T) on a cluster": 1.84, "HSE06-D3(BJ)": 1.7, "rev-vdW-DF2": 1.43, "RPBE": 1.23, "ωB97M-V": 1.84}, {"member": "(110)", "r²SCAN+rVV10": 1.51, "CCSD(T) on a cluster": 1.67, "HSE06-D3(BJ)": 1.56, "rev-vdW-DF2": 1.35, "RPBE": 1.4, "ωB97M-V": 1.66}, {"member": "(111)", "r²SCAN+rVV10": 1.49, "CCSD(T) on a cluster": 1.66, "HSE06-D3(BJ)": 1.55, "rev-vdW-DF2": 1.34, "RPBE": 1.41, "ωB97M-V": 1.65}], "agreement": {"margin": 0.03, "all methods but CCSD(T) on a cluster and RPBE": {"on_each_member's_sign": {"agree": 3, "disagree": 0}, "on_each_pair's_order": {"agree": 2, "disagree": 0, "too_close_to_tell": 1}}, "all methods": {"on_each_member's_sign": {"agree": 3, "disagree": 0}, "on_each_pair's_order": {"agree": 0, "disagree": 2, "too_close_to_tell": 1}}, "HSE06-D3(BJ) against r²SCAN+rVV10": {"on_each_member's_sign": {"agree": 3, "disagree": 0}, "on_each_pair's_order": {"agree": 2, "disagree": 0, "too_close_to_tell": 1}, "mean_difference": 0.06, "mean_absolute_difference_as_percent_of_the_mean_size": 3.9, "mean_absolute_difference_in_changes_between_members_as_percent_of_their_mean_size": 14.3}, "rev-vdW-DF2 against r²SCAN+rVV10": {"on_each_member's_sign": {"agree": 3, "disagree": 0}, "on_each_pair's_order": {"agree": 2, "disagree": 0, "too_close_to_tell": 1}, "mean_difference": -0.17, "mean_absolute_difference_as_percent_of_the_mean_size": 11.0, "mean_absolute_difference_in_changes_between_members_as_percent_of_their_mean_size": 35.7}, "ωB97M-V against r²SCAN+rVV10": {"on_each_member's_sign": {"agree": 3, "disagree": 0}, "on_each_pair's_order": {"agree": 2, "disagree": 0, "too_close_to_tell": 1}, "mean_difference": 0.173, "mean_absolute_difference_as_percent_of_the_mean_size": 11.2, "mean_absolute_difference_in_changes_between_members_as_percent_of_their_mean_size": 42.9}, "CCSD(T) on a cluster against r²SCAN+rVV10": {"on_each_member's_sign": {"agree": 3, "disagree": 0}, "on_each_pair's_order": {"agree": 2, "disagree": 0, "too_close_to_tell": 1}, "mean_difference": 0.18, "mean_absolute_difference_as_percent_of_the_mean_size": 11.7, "mean_absolute_difference_in_changes_between_members_as_percent_of_their_mean_size": 35.7}, "RPBE against r²SCAN+rVV10": {"on_each_member's_sign": {"agree": 3, "disagree": 0}, "on_each_pair's_order": {"agree": 0, "disagree": 2, "too_close_to_tell": 1}, "mean_difference": -0.197, "mean_absolute_difference_as_percent_of_the_mean_size": 12.7, "mean_absolute_difference_in_changes_between_members_as_percent_of_their_mean_size": 228.6}}}, {"quantity": "the largest rise on the whole way from the reactants to the products, any desorption included, in eV", "methods_and_checks": ["Plane-wave PAW DFT on slabs in the DFT code, with no zero-point terms. A learned potential proposed the structures, r²SCAN+rVV10 converged them, and any other method is a single point on those. This sort of step hasn't been checked against measurements. Where 17 of our saddles' energies from the gas were set against experiments, mostly for small molecules on silicon and metals, r²SCAN+rVV10 was off by 0.38 eV on average (70% of their mean size), and too low in 16. On the same structures the error was 0.30 eV (55%) in rev-vdW-DF2, 0.28 eV (51%) in RPBE. RPBE has no dispersion term, so can put a state that dispersion binds, as it does a large adsorbed molecule, far too high. The methods' agreement is therefore also counted without it. A value “on a cluster” is a hybrid's on the slab, corrected to the named method on a cluster that is cut from it, and so isn't independent of that hybrid's."], "members": [{"member": "(001)-2×1", "r²SCAN+rVV10": 1.63, "CCSD(T) on a cluster": 1.84, "HSE06-D3(BJ)": 1.7, "rev-vdW-DF2": 1.43, "RPBE": 1.61, "ωB97M-V": 1.84}, {"member": "(110)", "r²SCAN+rVV10": 1.51, "CCSD(T) on a cluster": 1.67, "HSE06-D3(BJ)": 1.56, "rev-vdW-DF2": 1.35, "RPBE": 1.56, "ωB97M-V": 1.66}, {"member": "(111)", "r²SCAN+rVV10": 1.49, "CCSD(T) on a cluster": 1.66, "HSE06-D3(BJ)": 1.55, "rev-vdW-DF2": 1.34, "RPBE": 1.58, "ωB97M-V": 1.65}], "agreement": {"margin": 0.03, "all methods but CCSD(T) on a cluster and RPBE": {"on_each_member's_sign": {"agree": 3, "disagree": 0}, "on_each_pair's_order": {"agree": 2, "disagree": 0, "too_close_to_tell": 1}}, "all methods": {"on_each_member's_sign": {"agree": 3, "disagree": 0}, "on_each_pair's_order": {"agree": 1, "disagree": 0, "too_close_to_tell": 2}}, "HSE06-D3(BJ) against r²SCAN+rVV10": {"on_each_member's_sign": {"agree": 3, "disagree": 0}, "on_each_pair's_order": {"agree": 2, "disagree": 0, "too_close_to_tell": 1}, "mean_difference": 0.06, "mean_absolute_difference_as_percent_of_the_mean_size": 3.9, "mean_absolute_difference_in_changes_between_members_as_percent_of_their_mean_size": 14.3}, "rev-vdW-DF2 against r²SCAN+rVV10": {"on_each_member's_sign": {"agree": 3, "disagree": 0}, "on_each_pair's_order": {"agree": 2, "disagree": 0, "too_close_to_tell": 1}, "mean_difference": -0.17, "mean_absolute_difference_as_percent_of_the_mean_size": 11.0, "mean_absolute_difference_in_changes_between_members_as_percent_of_their_mean_size": 35.7}, "ωB97M-V against r²SCAN+rVV10": {"on_each_member's_sign": {"agree": 3, "disagree": 0}, "on_each_pair's_order": {"agree": 2, "disagree": 0, "too_close_to_tell": 1}, "mean_difference": 0.173, "mean_absolute_difference_as_percent_of_the_mean_size": 11.2, "mean_absolute_difference_in_changes_between_members_as_percent_of_their_mean_size": 42.9}, "CCSD(T) on a cluster against r²SCAN+rVV10": {"on_each_member's_sign": {"agree": 3, "disagree": 0}, "on_each_pair's_order": {"agree": 2, "disagree": 0, "too_close_to_tell": 1}, "mean_difference": 0.18, "mean_absolute_difference_as_percent_of_the_mean_size": 11.7, "mean_absolute_difference_in_changes_between_members_as_percent_of_their_mean_size": 35.7}, "RPBE against r²SCAN+rVV10": {"on_each_member's_sign": {"agree": 3, "disagree": 0}, "on_each_pair's_order": {"agree": 1, "disagree": 0, "too_close_to_tell": 2}, "mean_difference": 0.04, "mean_absolute_difference_as_percent_of_the_mean_size": 3.5, "mean_absolute_difference_in_changes_between_members_as_percent_of_their_mean_size": 78.6}}}, {"quantity": "the saddle's energy from the gas, in eV", "methods_and_checks": ["Plane-wave PAW DFT on slabs in the DFT code, with no zero-point terms. A learned potential proposed the structures, r²SCAN+rVV10 converged them, and any other method is a single point on those. This sort of step hasn't been checked against measurements. Where 17 of our saddles' energies from the gas were set against experiments, mostly for small molecules on silicon and metals, r²SCAN+rVV10 was off by 0.38 eV on average (70% of their mean size), and too low in 16. On the same structures the error was 0.30 eV (55%) in rev-vdW-DF2, 0.28 eV (51%) in RPBE. RPBE has no dispersion term, so can put a state that dispersion binds, as it does a large adsorbed molecule, far too high. The methods' agreement is therefore also counted without it. A value “on a cluster” is a hybrid's on the slab, corrected to the named method on a cluster that is cut from it, and so isn't independent of that hybrid's."], "members": [{"member": "(001)-2×1", "r²SCAN+rVV10": 1.25, "CCSD(T) on a cluster": 1.32, "HSE06-D3(BJ)": 1.13, "rev-vdW-DF2": 1.1, "RPBE": 1.61, "ωB97M-V": 1.32}, {"member": "(110)", "r²SCAN+rVV10": 1.26, "CCSD(T) on a cluster": 1.35, "HSE06-D3(BJ)": 1.19, "rev-vdW-DF2": 1.12, "RPBE": 1.56, "ωB97M-V": 1.35}, {"member": "(111)", "r²SCAN+rVV10": 1.28, "CCSD(T) on a cluster": 1.37, "HSE06-D3(BJ)": 1.18, "rev-vdW-DF2": 1.13, "RPBE": 1.58, "ωB97M-V": 1.37}], "agreement": {"margin": 0.03, "all methods but CCSD(T) on a cluster and RPBE": {"on_each_member's_sign": {"agree": 3, "disagree": 0}, "on_each_pair's_order": {"agree": 0, "disagree": 0, "too_close_to_tell": 3}}, "all methods": {"on_each_member's_sign": {"agree": 3, "disagree": 0}, "on_each_pair's_order": {"agree": 0, "disagree": 1, "too_close_to_tell": 2}}, "HSE06-D3(BJ) against r²SCAN+rVV10": {"on_each_member's_sign": {"agree": 3, "disagree": 0}, "on_each_pair's_order": {"agree": 0, "disagree": 0, "too_close_to_tell": 3}, "mean_difference": -0.0967, "mean_absolute_difference_as_percent_of_the_mean_size": 7.7, "mean_absolute_difference_in_changes_between_members_as_percent_of_their_mean_size": null}, "rev-vdW-DF2 against r²SCAN+rVV10": {"on_each_member's_sign": {"agree": 3, "disagree": 0}, "on_each_pair's_order": {"agree": 0, "disagree": 0, "too_close_to_tell": 3}, "mean_difference": -0.147, "mean_absolute_difference_as_percent_of_the_mean_size": 11.6, "mean_absolute_difference_in_changes_between_members_as_percent_of_their_mean_size": null}, "ωB97M-V against r²SCAN+rVV10": {"on_each_member's_sign": {"agree": 3, "disagree": 0}, "on_each_pair's_order": {"agree": 0, "disagree": 0, "too_close_to_tell": 3}, "mean_difference": 0.0833, "mean_absolute_difference_as_percent_of_the_mean_size": 6.6, "mean_absolute_difference_in_changes_between_members_as_percent_of_their_mean_size": null}, "CCSD(T) on a cluster against r²SCAN+rVV10": {"on_each_member's_sign": {"agree": 3, "disagree": 0}, "on_each_pair's_order": {"agree": 0, "disagree": 0, "too_close_to_tell": 3}, "mean_difference": 0.0833, "mean_absolute_difference_as_percent_of_the_mean_size": 6.6, "mean_absolute_difference_in_changes_between_members_as_percent_of_their_mean_size": null}, "RPBE against r²SCAN+rVV10": {"on_each_member's_sign": {"agree": 3, "disagree": 0}, "on_each_pair's_order": {"agree": 0, "disagree": 0, "too_close_to_tell": 3}, "mean_difference": 0.32, "mean_absolute_difference_as_percent_of_the_mean_size": 25.3, "mean_absolute_difference_in_changes_between_members_as_percent_of_their_mean_size": null}}}, {"quantity": "the adsorption energy, in eV", "methods_and_checks": ["Plane-wave PAW DFT on slabs in the DFT code, with no zero-point terms. A learned potential proposed the structures, r²SCAN+rVV10 converged them, and any other method is a single point on those. This sort of step hasn't been checked against measurements. Where 17 of our saddles' energies from the gas were set against experiments, mostly for small molecules on silicon and metals, r²SCAN+rVV10 was off by 0.38 eV on average (70% of their mean size), and too low in 16. On the same structures the error was 0.30 eV (55%) in rev-vdW-DF2, 0.28 eV (51%) in RPBE. RPBE has no dispersion term, so can put a state that dispersion binds, as it does a large adsorbed molecule, far too high. The methods' agreement is therefore also counted without it. A value “on a cluster” is a hybrid's on the slab, corrected to the named method on a cluster that is cut from it, and so isn't independent of that hybrid's."], "members": [{"member": "(001)-2×1", "r²SCAN+rVV10": -0.38, "CCSD(T) on a cluster": -0.51, "HSE06-D3(BJ)": -0.57, "rev-vdW-DF2": -0.33, "RPBE": 0.38, "ωB97M-V": -0.51}, {"member": "(110)", "r²SCAN+rVV10": -0.24, "CCSD(T) on a cluster": -0.31, "HSE06-D3(BJ)": -0.37, "rev-vdW-DF2": -0.23, "RPBE": 0.17, "ωB97M-V": -0.31}, {"member": "(111)", "r²SCAN+rVV10": -0.21, "CCSD(T) on a cluster": -0.29, "HSE06-D3(BJ)": -0.37, "rev-vdW-DF2": -0.21, "RPBE": 0.18, "ωB97M-V": -0.28}], "agreement": {"margin": 0.03, "all methods but CCSD(T) on a cluster and RPBE": {"on_each_member's_sign": {"agree": 3, "disagree": 0}, "on_each_pair's_order": {"agree": 2, "disagree": 0, "too_close_to_tell": 1}}, "all methods": {"on_each_member's_sign": {"agree": 0, "disagree": 3}, "on_each_pair's_order": {"agree": 0, "disagree": 2, "too_close_to_tell": 1}}, "HSE06-D3(BJ) against r²SCAN+rVV10": {"on_each_member's_sign": {"agree": 3, "disagree": 0}, "on_each_pair's_order": {"agree": 2, "disagree": 0, "too_close_to_tell": 1}, "mean_difference": -0.16, "mean_absolute_difference_as_percent_of_the_mean_size": 57.8, "mean_absolute_difference_in_changes_between_members_as_percent_of_their_mean_size": 35.3}, "rev-vdW-DF2 against r²SCAN+rVV10": {"on_each_member's_sign": {"agree": 3, "disagree": 0}, "on_each_pair's_order": {"agree": 2, "disagree": 0, "too_close_to_tell": 1}, "mean_difference": 0.02, "mean_absolute_difference_as_percent_of_the_mean_size": 7.2, "mean_absolute_difference_in_changes_between_members_as_percent_of_their_mean_size": 29.4}, "ωB97M-V against r²SCAN+rVV10": {"on_each_member's_sign": {"agree": 3, "disagree": 0}, "on_each_pair's_order": {"agree": 2, "disagree": 0, "too_close_to_tell": 1}, "mean_difference": -0.09, "mean_absolute_difference_as_percent_of_the_mean_size": 32.5, "mean_absolute_difference_in_changes_between_members_as_percent_of_their_mean_size": 35.3}, "CCSD(T) on a cluster against r²SCAN+rVV10": {"on_each_member's_sign": {"agree": 3, "disagree": 0}, "on_each_pair's_order": {"agree": 2, "disagree": 0, "too_close_to_tell": 1}, "mean_difference": -0.0933, "mean_absolute_difference_as_percent_of_the_mean_size": 33.7, "mean_absolute_difference_in_changes_between_members_as_percent_of_their_mean_size": 35.3}, "RPBE against r²SCAN+rVV10": {"on_each_member's_sign": {"agree": 0, "disagree": 3}, "on_each_pair's_order": {"agree": 0, "disagree": 2, "too_close_to_tell": 1}, "mean_difference": 0.52, "mean_absolute_difference_as_percent_of_the_mean_size": 188.0, "mean_absolute_difference_in_changes_between_members_as_percent_of_their_mean_size": 217.6}}}, {"quantity": "the reaction energy, in eV", "methods_and_checks": ["Plane-wave PAW DFT on slabs in the DFT code, with no zero-point terms. A learned potential proposed the structures, r²SCAN+rVV10 converged them, and any other method is a single point on those. This sort of step hasn't been checked against measurements. Where 17 of our saddles' energies from the gas were set against experiments, mostly for small molecules on silicon and metals, r²SCAN+rVV10 was off by 0.38 eV on average (70% of their mean size), and too low in 16. On the same structures the error was 0.30 eV (55%) in rev-vdW-DF2, 0.28 eV (51%) in RPBE. RPBE has no dispersion term, so can put a state that dispersion binds, as it does a large adsorbed molecule, far too high. The methods' agreement is therefore also counted without it. A value “on a cluster” is a hybrid's on the slab, corrected to the named method on a cluster that is cut from it, and so isn't independent of that hybrid's."], "members": [{"member": "(001)-2×1", "r²SCAN+rVV10": -0.28, "CCSD(T) on a cluster": -0.33, "HSE06-D3(BJ)": -0.39, "rev-vdW-DF2": -0.3, "RPBE": -0.11, "ωB97M-V": -0.3}, {"member": "(110)", "r²SCAN+rVV10": -0.22, "CCSD(T) on a cluster": -0.27, "HSE06-D3(BJ)": -0.33, "rev-vdW-DF2": -0.23, "RPBE": 0.05, "ωB97M-V": -0.25}, {"member": "(111)", "r²SCAN+rVV10": -0.29, "CCSD(T) on a cluster": -0.35, "HSE06-D3(BJ)": -0.4, "rev-vdW-DF2": -0.3, "RPBE": -0.08, "ωB97M-V": -0.32}], "agreement": {"margin": 0.03, "all methods but CCSD(T) on a cluster and RPBE": {"on_each_member's_sign": {"agree": 3, "disagree": 0}, "on_each_pair's_order": {"agree": 2, "disagree": 0, "too_close_to_tell": 1}}, "all methods": {"on_each_member's_sign": {"agree": 2, "disagree": 1}, "on_each_pair's_order": {"agree": 2, "disagree": 0, "too_close_to_tell": 1}}, "HSE06-D3(BJ) against r²SCAN+rVV10": {"on_each_member's_sign": {"agree": 3, "disagree": 0}, "on_each_pair's_order": {"agree": 2, "disagree": 0, "too_close_to_tell": 1}, "mean_difference": -0.11, "mean_absolute_difference_as_percent_of_the_mean_size": 41.8, "mean_absolute_difference_in_changes_between_members_as_percent_of_their_mean_size": 0.0}, "rev-vdW-DF2 against r²SCAN+rVV10": {"on_each_member's_sign": {"agree": 3, "disagree": 0}, "on_each_pair's_order": {"agree": 2, "disagree": 0, "too_close_to_tell": 1}, "mean_difference": -0.0133, "mean_absolute_difference_as_percent_of_the_mean_size": 5.1, "mean_absolute_difference_in_changes_between_members_as_percent_of_their_mean_size": 14.3}, "ωB97M-V against r²SCAN+rVV10": {"on_each_member's_sign": {"agree": 3, "disagree": 0}, "on_each_pair's_order": {"agree": 2, "disagree": 0, "too_close_to_tell": 1}, "mean_difference": -0.0267, "mean_absolute_difference_as_percent_of_the_mean_size": 10.1, "mean_absolute_difference_in_changes_between_members_as_percent_of_their_mean_size": 14.3}, "CCSD(T) on a cluster against r²SCAN+rVV10": {"on_each_member's_sign": {"agree": 3, "disagree": 0}, "on_each_pair's_order": {"agree": 2, "disagree": 0, "too_close_to_tell": 1}, "mean_difference": -0.0533, "mean_absolute_difference_as_percent_of_the_mean_size": 20.3, "mean_absolute_difference_in_changes_between_members_as_percent_of_their_mean_size": 14.3}, "RPBE against r²SCAN+rVV10": {"on_each_member's_sign": {"agree": 2, "disagree": 1}, "on_each_pair's_order": {"agree": 2, "disagree": 0, "too_close_to_tell": 1}, "mean_difference": 0.217, "mean_absolute_difference_as_percent_of_the_mean_size": 82.3, "mean_absolute_difference_in_changes_between_members_as_percent_of_their_mean_size": 142.9}}}]}